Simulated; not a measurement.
{"formula": "CuGaSe2", "space_group": "I-42d", "property": "the electronic and static permittivities, Born charges and optical vibrations at Γ", "method": {"name": "a repeat of the dielectric response, starting from the crystal as relaxed in r²SCAN", "program": "VASP 6.6.1; our DFT code", "as_run": ["The electronic permittivity wasn't repeated. In r²SCAN the least direct gap is only 0.57 eV, and under 1 eV VASP's response needs more k-points than we give it time for. The ions' part of the permittivity wasn't repeated. The response to a field didn't converge with the k-points."], "the_first_calculation_in_general": "Perturbation theory gives the electronic permittivity and, except in most magnets, the Born charges. Where it can't take the ground state's functional, another stands in. Harmonic vibrations give the ions' part. Against measurements, r²SCAN's electronic permittivity was typically 5% off (HSE06's 2%), at worst 31% high or 66% low, and the top frequency 3%. Across 120 crystals, r²SCAN's static permittivity was typically 4% off below 20, and 21% above. Our DFT code gives the electrons' response and force constants. A repeat uses VASP. Our own scripts take slopes where runs give only forces or Berry phases, impose symmetry and sum rules, find the modes, and apply Gonze and Lee's formulas."}, "caution": "Some of these results are doubtful; see the notes after them.", "structure": {"cell": {"a": 5.608, "c": 11.097}, "sites": [["Cu", "4a", 0, 0, 0], ["Ga", "4b", 0, 0, 0.5], ["Se", "8d", 0.2464, 0.25, 0.125]], "relaxed_in": "r²SCAN", "starting_structure": "a measured one from the Crystallography Open Database"}, "values": {"lowest_optical_vibration_at_Γ_in_cm⁻¹": 66, "highest_vibration_at_Γ_without_the_longitudinal_shift_in_cm⁻¹": 246}, "notes_on_the_results": {"notes": ["The electronic permittivity wasn't repeated. In r²SCAN the least direct gap is only 0.57 eV, and under 1 eV VASP's response needs more k-points than we give it time for. The ions' part of the permittivity wasn't repeated. The response to a field didn't converge with the k-points.", "The Born charges weren't repeated either, so only the lowest and highest transverse frequencies count as repeated.", "VASP calculated the vibrations at Γ from displacements in r²SCAN, for the crystal as our DFT code relaxed it.", "Optical vibrations at Γ in cm⁻¹, each with the element that has the largest share of its kinetic energy: 66 (×2, 54% Cu), 84 (41% Cu), 93 (55% Cu), 96 (×2, 43% Ga), 154 (×2, 69% Cu), 175 (45% Cu), 180 (100% Se), 182 (100% Se), 190 (56% Se), 191 (×2, 61% Se), 202 (100% Se), 237 (×2, 55% Se), 241 (61% Se), 241 (×2, 61% Ga), 246 (55% Ga). In a polar crystal these are the transverse frequencies."]}, "run_times": {"this_calculation": ["Our DFT code, r²SCAN DFPT Γ-point phonons with their ground state (8 atoms, 245 k-points): 3.5 min on 16 vCPUs (Intel Xeon)."]}}